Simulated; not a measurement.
{"formula": "Ba2MgSi2O7", "space_group": "C2/c", "property": "point defect", "of": {"defect": "P on Si's site"}, "method": {"name": "HSE06 supercell at one k-point, with the atoms held where r²SCAN left them after a search in PBEsol, and corrected for its size", "program": "VASP 6.6.1, with our DFT code for the band gap and the permittivities, and pydefect 0.10.1 for the correction"}, "notes": ["Charges from +1 to −1 were calculated, in a supercell of 72 atoms whose images lie 9.6 Å apart. There, at one mean-value k-point, away from Γ, VASP relaxed twelve defect structures with PBEsol, and then, with r²SCAN, the best at each charge that the defect held. A relaxation stops, often at its first step in the second functional, once it is predicted to gain under 4 meV more in the first or 8 meV in the second, and that gain is counted. One that runs out of steps may have up to 50 meV left. The size correction (after Kumagai and Oba) uses a static permittivity of 7.3 to 9.7 by axis.", "Only the nearest neighbours are listed, so longer bonds may be left out.", "The remaining notes are on the crystal's structure and ground state.", "The gap in r²SCAN is typically 20 to 30% too narrow, by our tests."], "caution": "Some of these results are doubtful; see the notes after them.", "structure": {"cell": {"a": 8.429, "b": 10.739, "c": 8.463, "beta": 110.77}, "sites": [["Ba", "8f", 0.2264, 0.0437, 0.4742], ["Mg", "4e", 0, 0.7417, 0.25], ["Si", "8f", 0.1145, 0.2835, 0.1367], ["O", "4e", 0, 0.3343, 0.25], ["O", "8f", 0.0291, 0.3523, 0.9551], ["O", "8f", 0.1105, 0.1337, 0.132], ["O", "8f", 0.1983, 0.1567, 0.7673]], "relaxed_in": "r²SCAN", "starting_structure": "a calculated one from the Materials Project"}, "values": {"host_band_gap_eV": 6.25, "stable_charges": null, "transition_levels": [{"charges": "+1/-1", "above_valence_band_eV": null, "below_conduction_band_eV": null}]}, "ground_state": {"method": "r²SCAN", "program": "our DFT code", "energy_above_hull_meV_per_atom": 0, "magnetic_order": "none"}, "notes_on_the_results": {"notes": ["VASP then ran HSE06 on three of the defect's structures and on the perfect cell, with the atoms held. Those are the states that were stable in r²SCAN or might become so, and the hybrid hasn't tested any other charge. The valence-band top is the perfect cell's highest level, moved by r²SCAN's step from its k-point to the true top, and the gap of 6.3 eV is HSE06's by our DFT code.", "As the Fermi level rises through the gap, the defect's charge seems to go from +1 to −1. (+1/−1) isn't settled: at a charge of 0, the study in r²SCAN, with self-interaction taken out, traps its electron, and the hybrid binds it less than that study does, and by under 0.6 eV if at all, on a structure from that study. Whatever that state's energy, the charges +1 and −1 cross 5.43 eV above the valence-band top and 0.82 eV below the conduction-band bottom, so the donor level is at least that deep. The charge of −1 may not be stable at all, since the state at a charge of 0 may lie lower.", "Counting from the valence-band top, the study from r²SCAN's energies, in the same gap, has (+1/0) at 5.31 eV; (0/−1) at 5.40 eV. That study's energy at a charge of 0 isn't plain r²SCAN's, whose self-interaction tends to spread a carrier. The trapped electron's energy is taken from its orbital, as calculated in the same structure without that carrier. Not all of that study's levels are settled.", "At a charge of +1, it has 4 O at 1.52 to 1.59 Å, where Si had 4 O at 1.61 to 1.67 Å. At a charge of −1, it has 3 O at 1.57 to 1.60 Å, where Si had 4 O at 1.61 to 1.67 Å (of which 1 O is now 2.96 Å away), and lies 1.0 Å off the site.", "With self-interaction taken out, the study in r²SCAN traps an electron 0.94 eV from the conduction-band bottom, at a charge of 0. Methods can differ by half an eV or more on such a carrier, even on one structure.", "These further numbers aren't settled. A state at a charge of 0 isn't counted, since a carrier is bound less than in r²SCAN with its self-interaction taken out. If it is counted, then by HSE06's own states, at +1, 0 and −1, (+1/0) lies 0.03 eV inside the conduction band.", "HSE06 often makes so wide a gap too narrow, by a few tenths of an eV or, in the widest, by over 2 eV, so levels may lie further from one edge or both than is given, and one just inside the true gap may be missed.", "Another form of this crystal is 1 meV per atom lower, so this one may be unstable to a distortion that this supercell can't hold."], "on_the_method": {"known_error": "Twenty donors' levels were 0.13 eV from measured ones on average, but the eight deeper than 0.1 eV were 0.3 off and the worst 1.2."}}, "run_times": {"this_property": ["Our DFT code, r²SCAN single point (24 atoms, 30 k-points): 12 s on 4 vCPUs (AMD EPYC).", "Our DFT code, HSE06 single point with band energies (24 atoms, 18 k-points, bands at 1 k-point): 72 s on 16 vCPUs (AMD EPYC).", "Our DFT code, r²SCAN single point with band energies (24 atoms, 63 k-points, bands at 4 k-points): 9 s on 16 vCPUs (AMD EPYC).", "Our DFT code, r²SCAN DFPT Γ-point phonons, permittivity and Born charges with their ground state (24 atoms, 30 k-points, further k-points of its own for the field's response): 49 s on 16 vCPUs (AMD EPYC).", "pydefect, finite-size charge corrections, 21 runs: 2 to 4 s each on 4 vCPUs (AMD EPYC), summing to 49 s.", "Its runs, timed or not, include those on the perfect crystal, and the semilocal search for the defect's structures."]}}